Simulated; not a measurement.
{"formula": "BaPr2CoS5", "space_group": "I4/mcm", "property": "orbital make-up of the electronic states", "method": {"name": "r²SCAN, with Löwdin's projections of the states", "program": "our DFT code", "known_error": "In our tests on 61 crystals, our DFT code and VASP agreed within 0.05 eV on a centre and 1 point on a share nine times in ten, but another choice of orbitals often changes a share by 10 to 60% of itself, and typically moves a centre by 0.1 eV, or by 0.3 for an early metal's d and 0.7 for a metal's p."}, "notes": ["Our DFT code projects the states on free atoms' orbitals, made orthogonal by Löwdin's method, and our own script averages over energy, so counts and shares are approximate.", "A shell's centre is the mean energy of the middle 80% of its filled states, over all its element's atoms, and its marks are the means around their 10% and 90% points. Its count includes its share of the bonds, so a formally empty shell has one too.", "Energies are from the valence-band top, and states are counted down to −12 eV, or −17 for Ba 5p, Pr 5d and S 3p. A shell may have gaps between its marks, so its centre is a mean and needn't be a level. Weight in a distant band can pull a mark far out, and the centre too.", "The shares of the highest filled and the lowest empty state are means over any states that are degenerate with them. Those within 0.3 eV can differ, since a flatter band nearby can outweigh that state.", "The rest of the states lies in shells that aren't named, such as most elements' outer s, or in no orbital, as between the atoms. Most metals' empty p shells aren't projected on, so their neighbours' counts and shares take in part of that weight.", "The empty d shell of Ba is projected on for the shares, and not for the counts.", "The d shells of Ba and Pr are wide enough to take in part of the neighbours' states, so their weight in the filled states can be too high.", "These states are calculated without spin–orbit coupling, which would split Ba 5p.", "The remaining notes are on the crystal's structure and ground state.", "Pr is calculated as trivalent, with its 4f electrons held in the core, so their moment and levels are left out. Its PAW file is pslibrary's, regenerated with an added f projector that was set by agreement with VASP.", "r²SCAN can choose the wrong magnetic order, or give one to a crystal that really has none."], "caution": "The crystal's structure or ground state is in some doubt; see the notes after the results.", "structure": {"cell": {"a": 7.923, "c": 13.589}, "sites": [["Ba", "4a", 0, 0, 0.25], ["Pr", "8h", 0.1631, 0.6631, 0], ["Co", "4b", 0, 0.5, 0.25], ["S", "4c", 0, 0, 0], ["S", "16l", 0.1464, 0.6464, 0.3637]], "relaxed_in": "r²SCAN", "starting_structure": "a measured one from the Crystallography Open Database"}, "values": {"filled_shells": {"Ba 5p": {"electrons_per_atom": 6.0, "centre_eV": -12.63, "lower_mark_eV": -13.2, "upper_mark_eV": -11.8}, "Pr 5d": {"electrons_per_atom": 1.8, "centre_eV": null, "lower_mark_eV": null, "upper_mark_eV": -1.1}, "Co 3d": {"electrons_per_atom": 7.4, "centre_eV": -2.41, "lower_mark_eV": -4.4, "upper_mark_eV": -0.3}, "S 3p": {"electrons_per_atom": 4.9, "centre_eV": -2.44, "lower_mark_eV": -4.2, "upper_mark_eV": -0.8}}, "shares_within_0.3_eV_of_the_valence_band_top_percent": {"Co 3d": 49, "S 3p": 44, "Pr 5d": 4, "Ba 5d": 1, "the rest": 2}, "shares_within_0.3_eV_of_the_conduction_band_bottom_percent": {"Co 3d": 63, "Pr 5d": 19, "S 3p": 10, "Ba 5d": 3, "the rest": 5}, "shares_of_the_highest_filled_state_percent": {"S 3p": 62, "Co 3d": 31, "Pr 5d": 4, "Ba 5d": 2, "the rest": 1}, "shares_of_the_lowest_empty_state_percent": {"Co 3d": 61, "Pr 5d": 25, "S 3p": 7, "the rest": 7}}, "ground_state": {"method": "r²SCAN", "program": "our DFT code", "energy_above_hull_meV_per_atom": 0, "magnetic_order_without_4f_moments": "antiferromagnetic"}, "notes_on_the_results": {"notes": ["Part of Pr 5d lies far down, among the s bands, which pull its lower mark down to −11.6 eV, and can pull its centre too, which comes out at −3.60 eV, so neither is given as a value.", "The highest energy at which Ba 5p holds most of the states is −12.63 eV, with no empty range between that and the next filled states.", "The remaining notes are on the crystal's structure and ground state.", "Without a U, the gap in r²SCAN of a compound with moments on an open d shell can be several times too narrow."]}, "run_times": {"this_property": ["Our DFT code, r²SCAN single point with density of states, 2 runs (18 atoms, 4×4×4 k-mesh, 8×8×8 k-mesh for the density of states, spin-polarised): 98 s to 1.9 min each on 16 vCPUs (AMD EPYC).", "Of these, the runs added for the analysis of the shells (methods run: r²SCAN) used 26 vCPU-minutes.", "Of these, the runs added for the analysis of the band edges (methods run: r²SCAN) used 30 vCPU-minutes.", "A calculation may also rest on runs that weren't added for it."]}}